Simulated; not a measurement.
{"formula": "WMo14Cr", "space_group": "P4/mmm", "property": "plasma frequency and Fermi velocity", "method": {"name": "r²SCAN", "program": "The DFT code and BoltzTraP2 26.3.1", "known_error": "In our tests on 28 metals, its plasma frequencies missed the measured ones by 13% in the median and were mostly too high, most of all in the magnets Fe and FeSn, at 1.7 and 2.6 times the measured."}, "notes": ["The sums over the Fermi surface are at 300 K, without spin–orbit coupling. The plasma frequency is Drude's, unscreened. All electrons are taken to have one mean free path λ, which isn't calculated. Correlations that make electrons heavier are left out.", "These are the figures of the magnetic order that is given, and can change much with that order.", "The remaining notes are on the crystal's structure and ground state.", "r²SCAN puts the magnetic metals Cr, Fe and Co too low in energy beside many of their compounds, so one that has been made can seem unstable, most of all where that element is among its competing phases.", "r²SCAN can give a metal moments that are too large, or that the real one lacks, and can choose the wrong order."], "caution": "Some of these results are doubtful; see the notes after them.", "values": {"plasma_frequency_eV": 5.43, "rms_fermi_velocity_1e5_m_per_s": 5.91, "resistivity_times_mean_free_path_1e-16_ohm_m2": 10.9, "lowest_plasma_frequency_eV": 5.43, "highest_plasma_frequency_eV": 5.44, "resistivity_times_mean_free_path_along_best_axis_1e-16_ohm_m2": 10.8, "resistivity_times_mean_free_path_along_worst_axis_1e-16_ohm_m2": 10.9, "spin_polarisation_of_current_percent": -35}, "structure": {"cell": {"a": 6.275, "c": 6.276}, "sites": [["W", "1a", 0, 0, 0], ["Mo", "1b", 0, 0, 0.5], ["Mo", "1d", 0.5, 0.5, 0.5], ["Mo", "2e", 0, 0.5, 0.5], ["Mo", "2f", 0, 0.5, 0], ["Mo", "8r", 0.2516, 0.2516, 0.2488], ["Cr", "1c", 0.5, 0.5, 0]], "relaxed_in": "r²SCAN", "starting_structure": "a calculated one from the Alexandria database"}, "ground_state": {"method": "r²SCAN", "program": "dft", "energy_above_hull_meV_per_atom": 39, "magnetic_order": "ferromagnetic"}, "notes_on_the_results": {"notes": ["The plasma frequency is 5.44 eV in the ab plane and 5.43 along c, with a root mean square of 5.43.", "The resistivity times λ is 10.8 × 10⁻¹⁶ Ω m² in the ab plane and 10.9 along c, with a harmonic mean of 10.9.", "The mean plasma frequency is 3.11 eV for the majority spin and 4.46 eV for the minority spin, which add in squares. In these sums the two spins have 0.21 and 0.29 states per eV and atom, with root-mean-square velocities of 5.19 and 6.40 × 10⁵ m/s. With one relaxation time, the current's spin polarisation is 35%, in favour of the minority spin.", "These figures aren't quite converged: between the two densest k-meshes that were used, the lowest, the middle and the highest plasma frequency differ by 0.19, 0.17 and 0.17 eV, and their root mean square by 3%.", "A check of the slopes at some points suggests that the interpolation makes the plasma frequency about 6% too low."]}, "run_times": {"this_property": ["r²SCAN single point with band energies, 52 runs (16 atoms, 864 k-points, spin-polarised): from 35 s (bands at 270 k-points) to 2.5 min (bands at 360 k-points) on 16 vCPUs, summing to 62 min.", "BoltzTraP2, band interpolation and Boltzmann transport, 5 runs (16 atoms): from 8 s (25 bands, 42 irreducible k-points) to 29 s (26 bands, 1,386 irreducible k-points) on 4 vCPUs (AMD EPYC), summing to 79 s.", "BoltzTraP2, band interpolation and Boltzmann transport, 2 runs (16 atoms, 26 bands): 76 s (3,600 irreducible k-points) and 8.6 min (10,120 irreducible k-points) on 32 vCPUs (Intel Xeon).", "Together these used 22 vCPU-hours."]}}